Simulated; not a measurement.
{"formula": "V2CrNiIr2Al2", "space_group": "P-4m2", "property": "Mössbauer parameters", "of": {"nucleus": "193Ir"}, "method": {"name": "r²SCAN", "program": "dft", "known_error": "These runs use the DFT code's usual PAW data, as the ground state did."}, "notes": ["The hyperfine field rests on the calculated magnetic order, leaves out its orbital and dipolar parts, which can be as large, and isn't given as a value. It has hardly been tested at this nucleus, and may be several times off.", "Spin–orbit coupling is left out, which can move the gradients at and beside Ir. In our tests it moved some heavy elements' by next to nothing, and Bi's in Bi₂Se₃ by over half.", "The gradients are those of the magnetic state, whose order, uneven filling of the orbitals or slight distortion can give a site a gradient or an asymmetry that the structure's symmetry forbids.", "The remaining notes are on the crystal's structure and ground state.", "r²SCAN puts the magnetic metals Cr, Fe and Co too low in energy beside many of their compounds, so one that has been made can seem unstable, most of all where that element is among its competing phases.", "r²SCAN can give a metal moments that are too large, or that the real one lacks, and can choose the wrong order."], "values": {"sites": {"Ir1": {"isomer_shift_mm_per_s": 1.31, "quadrupole_splitting_mm_per_s": 1.48, "Vzz_1e21_V_per_m2": 9.58, "asymmetry": 0, "Vzz_axis": "along c", "contact_hyperfine_field_T": null}, "Ir2": {"isomer_shift_mm_per_s": 0.9, "quadrupole_splitting_mm_per_s": -1.12, "Vzz_1e21_V_per_m2": -7.26, "asymmetry": 0, "Vzz_axis": "along c", "contact_hyperfine_field_T": null}}, "mean_isomer_shift_mm_per_s": 1.1}, "structure": {"cell": {"a": 4.167, "c": 6.041}, "sites": [["V", "2g", 0, 0.5, 0.2381], ["Cr", "1a", 0, 0, 0], ["Ni", "1c", 0.5, 0.5, 0.5], ["Ir", "1b", 0.5, 0.5, 0], ["Ir", "1d", 0, 0, 0.5], ["Al", "2g", 0, 0.5, 0.7391]], "relaxed_in": "r²SCAN", "starting_structure": "a calculated one from the Open Quantum Materials Database"}, "ground_state": {"method": "r²SCAN", "program": "dft", "energy_above_hull_meV_per_atom": 54, "magnetic_order": "ferrimagnetic"}, "notes_on_the_results": {"notes": ["The parameters are for atoms at rest. Velocities are for the γ ray of 73 keV. The splitting has the sign of eQVzz, for the ground level's tabulated quadrupole moment Q of +751 mb (Stone, IAEA, INDC(NDS)-0833, 2021). A site's number counts its element's sites in the structure's order.", "At Ir1 the calculation gives a contact hyperfine field of −0.6 T, counted as positive along the crystal's net spin moment.", "At Ir2 the calculation gives a contact hyperfine field of +21.0 T, counted as positive along the crystal's net spin moment.", "By Löwdin's projections in the DFT code, Ir1's d orbitals hold 7.99 electrons, and dxy + dx²−y² − (dxz + dyz)/2 − dz² is −0.08, with z along the axis of Vzz; Ir2's d orbitals hold 8.11 electrons, and dxy + dx²−y² − (dxz + dyz)/2 − dz² is +0.05, with z along the axis of Vzz. These counts move charge from anions to cations, so they compare only between sites with like neighbours, and to about 0.03 electron. A positive imbalance makes Vzz more positive, but uneven p orbitals, which aren't counted, often outweigh it.", "The isomer shift is against Ir metal, from the density at the nucleus by a straight line that is fitted to the measured shifts of 7 sites. So few sites make the known error itself unsure, and five of them are complex ions, which we calculated in salts of our own choice."]}, "run_times": {"this_property": ["r²SCAN single point with electric field gradients (8 atoms, 3,600 k-points, spin-polarised): 4.2 min on 4 vCPUs (Intel Xeon).", "r²SCAN single point with electric field gradients on a coarser k-mesh as a check (8 atoms, 1,694 k-points, spin-polarised): 76 s on 4 vCPUs (Intel Xeon).", "r²SCAN single point (8 atoms, 810 k-points, spin-polarised): 1.8 min on 4 vCPUs (AMD EPYC).", "Together these used 29 vCPU-minutes."]}}